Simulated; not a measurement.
{"formula": "C4H2ClN3O2", "space_group": "Pna2_1", "property": "electric field gradients and quadrupole couplings", "method": {"name": "r²SCAN+rVV10", "program": "dft", "known_error": "In our tests on 74 crystals, 83 quadrupole couplings of various elements lay typically 10% from the measured ones, and within 25% four times in five, though small ones can be far off."}, "notes": ["The gradients are for atoms at rest. Vzz is the tensor's principal value of largest size. A coupling is the size of eQVzz/h, for the isotope's tabulated quadrupole moment Q (Stone, IAEA, INDC(NDS)-0833, 2021). A site's number counts its element's sites in the structure's order.", "Our tests had no ²H, and no ¹⁴N in a molecule. Where water or a CH₃, NH₃ or NH₄ group turns, a measured coupling is an average, and can be far smaller.", "The remaining notes are on the crystal's structure and ground state.", "In a crystal of molecules, the gap in r²SCAN+rVV10 was typically 35 to 45% narrower than by G₀W₀ in our tests."], "values": {"sites": {"C1": {"Vzz_1e21_V_per_m2": -2.3, "asymmetry": 0.39}, "C2": {"Vzz_1e21_V_per_m2": 4.19, "asymmetry": 0.52}, "C3": {"Vzz_1e21_V_per_m2": 4.39, "asymmetry": 0.6}, "C4": {"Vzz_1e21_V_per_m2": -2.78, "asymmetry": 0.76}, "H1": {"Vzz_1e21_V_per_m2": 2.77, "asymmetry": 0.04, "isotope": "2H", "quadrupole_coupling_size_MHz": 0.192, "highest_NQR_line_MHz": 0.145}, "H2": {"Vzz_1e21_V_per_m2": 2.64, "asymmetry": 0.05, "isotope": "2H", "quadrupole_coupling_size_MHz": 0.182, "highest_NQR_line_MHz": 0.139}, "O1": {"Vzz_1e21_V_per_m2": -22.2, "asymmetry": 0.64, "isotope": "17O", "quadrupole_coupling_size_MHz": 13.8, "highest_NQR_line_MHz": 3.87}, "O2": {"Vzz_1e21_V_per_m2": -22.1, "asymmetry": 0.67, "isotope": "17O", "quadrupole_coupling_size_MHz": 13.7, "highest_NQR_line_MHz": 3.82}, "N1": {"Vzz_1e21_V_per_m2": -9.33, "asymmetry": 0.12, "isotope": "14N", "quadrupole_coupling_size_MHz": 4.61, "highest_NQR_line_MHz": 3.6}, "N2": {"Vzz_1e21_V_per_m2": -9.43, "asymmetry": 0.13, "isotope": "14N", "quadrupole_coupling_size_MHz": 4.66, "highest_NQR_line_MHz": 3.64}, "N3": {"Vzz_1e21_V_per_m2": -2.04, "asymmetry": 0.2, "isotope": "14N", "quadrupole_coupling_size_MHz": 1.01, "highest_NQR_line_MHz": 0.806}, "Cl": {"Vzz_1e21_V_per_m2": 34.7, "asymmetry": 0.25, "Vzz_axis": "towards a neighbouring C", "isotope": "35Cl", "quadrupole_coupling_size_MHz": 68.5, "highest_NQR_line_MHz": 34.6}}}, "structure": {"cell": {"a": 7.798, "b": 13.115, "c": 5.459}, "sites": [["C", "4a", 0.0694, 0.1331, 0], ["C", "4a", 0.0839, 0.8262, 0.1653], ["C", "4a", 0.1964, 0.9331, 0.4815], ["C", "4a", 0.2173, 0.884, 0.2584], ["H", "4a", 0.0959, 0.7854, -0.0065], ["H", "4a", 0.2025, 0.4794, 0.0597], ["O", "4a", 0.0001, 0.4297, 0.7354], ["O", "4a", 0.1159, 0.3575, 0.4181], ["N", "4a", 0.0498, 0.9244, 0.605], ["N", "4a", 0.0623, 0.1827, 0.7884], ["N", "4a", 0.1217, 0.3913, 0.6276], ["Cl", "4a", 0.2412, 0.6453, 0.6604]], "relaxed_in": "r²SCAN+rVV10", "starting_structure": "a measured one from the Crystallography Open Database"}, "ground_state": {"method": "r²SCAN+rVV10", "program": "dft", "energy_above_hull_meV_per_atom": 512, "magnetic_order": "none"}, "notes_on_the_results": {"notes": ["By Löwdin's projections, Cl's p orbital along the axis of Vzz holds 1.25 electrons, and the two across it 1.91 each on average. These counts move charge from anions to cations, so they compare only between sites with like neighbours, and to about 0.03 electron. In our tests such counts followed large changes of a gradient, but not always those of about 10%.", "The remaining notes are on the crystal's structure and ground state.", "Its volume ends 8% smaller than in the measured structure from which it began. The calculation leaves out thermal and zero-point expansion."]}, "run_times": {"this_property": ["r²SCAN+rVV10 single point with electric field gradients (48 atoms, 105 k-points): 19 s on 16 vCPUs (AMD EPYC).", "r²SCAN+rVV10 single point (48 atoms, 105 k-points): 41 s on 16 vCPUs (AMD EPYC).", "Together these used 16 vCPU-minutes."]}}